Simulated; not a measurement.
{"formula": "TiZn6Al", "space_group": "Cmmm", "property": "plasma frequency and Fermi velocity", "method": {"name": "r²SCAN", "program": "The DFT code and BoltzTraP2 26.3.1", "known_error": "In our tests on 28 metals, its plasma frequencies missed the measured ones by 13% in the median and were mostly too high, most of all in the magnets Fe and FeSn, at 1.7 and 2.6 times the measured."}, "notes": ["BoltzTraP2 interpolated the bands from 735 irreducible k-points. The sums over the Fermi surface are at 300 K, without spin–orbit coupling. The plasma frequency is Drude's, unscreened. All electrons are taken to have one mean free path λ, which isn't calculated. Correlations that make electrons heavier are left out."], "structure": {"cell": {"a": 6.531, "b": 8.703, "c": 4.146}, "sites": [["Ti", "2a", 0, 0, 0], ["Zn", "4e", 0.25, 0.25, 0], ["Zn", "4h", 0.2788, 0, 0.5], ["Zn", "4j", 0, 0.2194, 0.5], ["Al", "2b", 0.5, 0, 0]], "relaxed_in": "r²SCAN", "starting_structure": "a calculated one from the Alexandria database"}, "values": {"plasma_frequency_eV": 4.27, "rms_fermi_velocity_1e5_m_per_s": 6.05, "resistivity_times_mean_free_path_1e-16_ohm_m2": 17.9, "lowest_plasma_frequency_eV": 4.07, "highest_plasma_frequency_eV": 4.52, "resistivity_times_mean_free_path_along_best_axis_1e-16_ohm_m2": 17.5, "resistivity_times_mean_free_path_along_worst_axis_1e-16_ohm_m2": 18.4}, "ground_state": {"method": "r²SCAN", "program": "dft", "energy_above_hull_meV_per_atom": 106, "magnetic_order": "none"}, "notes_on_the_results": {"notes": ["The plasma frequency is 4.52 eV along a, 4.21 along b and 4.07 along c, with a root mean square of 4.27. On their own k-mesh, these sums have 0.28 states per eV and atom at the Fermi level.", "The resistivity times λ is 17.5 × 10⁻¹⁶ Ω m² along c, 17.9 along a and 18.4 along b, with a harmonic mean of 17.9."]}, "run_times": {"this_property": ["r²SCAN single point with band energies (8 atoms, 360 k-points, bands at 112 k-points): 15 s on 4 vCPUs (Intel Xeon).", "r²SCAN single point with band energies, 4 runs (8 atoms, 360 k-points): from 6 s (bands at 280 k-points) to 9 s (bands at 735 k-points) on 16 vCPUs, summing to 30 s.", "BoltzTraP2, band interpolation and Boltzmann transport, 3 runs (8 atoms, 5 bands): from 10 s (112 irreducible k-points) to 12 s (735 irreducible k-points) on 4 vCPUs (AMD EPYC), summing to 33 s.", "Together these used 11 vCPU-minutes."]}}